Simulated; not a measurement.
{"formula": "Ti4CuSi4", "space_group": "C2/m", "property": "relaxed structure and formation energy", "method": {"name": "r²SCAN", "program": "dft", "known_error": "On alloys and other crystals with few anions or none in our tests, it missed measured formation enthalpies by 0.05 eV per atom and volumes by 1.5% on average. Its competing phases and elements may have used any of our builds. Put on one zero, their energies agreed within 0.13 meV per atom in nine of ten, but about one magnetic run in fifty ended in another state."}, "notes": ["A learned potential took the relaxation's first steps, and DFT finished it. No distortion of lower symmetry was looked for, except any that an order of spins or orbitals brings, so the crystal may be unstable against one.", "The hull is built from a list of measured and predicted phases of these elements, in the same method. Most of those were relaxed by a learned potential and then loosely by DFT, which in a few left the potential's cell as it was.", "In our tests the cohesive energies of 22 transition metals missed by 0.4 eV per atom on average, and a compound carries its elements' errors in proportion.", "The states at the Fermi level are averaged over about 0.1 eV.", "A label such as Ti1 counts that element's sites, in the structure's order.", "The formation energy is relative to ω-Ti (lower in r²SCAN than its usual form), fcc Cu and diamond Si.", "Our list of phases has no other structure of this formula, so none was compared."], "values": {"formation_energy_eV_per_atom": -0.709, "energy_above_hull_meV_per_atom": 12, "cohesive_energy_eV_per_atom": 5.3, "band_gap_eV": 0.0, "states_at_fermi_level_per_eV_per_atom": 0.45, "unenhanced_sommerfeld_coefficient_mJ_per_K2_per_mol_of_atoms": 1.06, "density_g_per_cm3": 4.68, "volume_Å3_per_atom": 14.47, "magnetic_order": "none", "dimensions_of_bonding": 3, "is_polar": false, "nearest_neighbours_Å": {"Cu–Si": 2.3, "Si–Si": 2.35, "Ti–Si": 2.53}, "neighbours": {"Ti1": "7 Si at 2.53 to 2.76 Å, 1 Cu at 2.96 Å and 6 Ti at 3.09 to 3.32 Å", "Ti2": "6 Si at 2.59 to 2.69 Å, 3 Cu (2 at 2.90 and 1 at 2.98 Å) and 5 Ti (1 at 3.09, 2 at 3.18 and 2 at 3.22 Å)", "Cu": "4 Si at 2.30 Å and 8 Ti (4 at 2.90, 2 at 2.96 and 2 at 2.98 Å) [icosahedron]", "Si1": "2 Si at 2.35 and 2.37 Å and 7 Ti at 2.53 to 2.76 Å", "Si2": "2 Cu at 2.30 Å, 1 Si at 2.35 Å and 6 Ti at 2.62 to 2.69 Å"}, "shortest_distances_of_other_pairs_Å": {"Cu–Cu": 3.62}, "lowest_mixture_of_other_formulas": [{"formula": "TiSi", "space_group": "Pnma", "share_of_atoms": 0.667, "formation_energy_eV_per_atom": -0.796, "structure_is_from": "the Materials Project"}, {"formula": "TiCuSi", "space_group": "Pnma", "share_of_atoms": 0.333, "formation_energy_eV_per_atom": -0.57, "structure_is_from": "the Materials Project"}], "energy_above_that_mixture_meV_per_atom": 12}, "structure": {"cell": {"a": 9.222, "b": 3.618, "c": 8.318, "beta": 110.16}, "sites": [["Ti", "4i", 0.1019, 0, 0.3789], ["Ti", "4i", 0.2448, 0, 0.8409], ["Cu", "2a", 0, 0, 0], ["Si", "4i", 0.3786, 0, 0.388], ["Si", "4i", 0.4606, 0, 0.15]], "relaxed_in": "r²SCAN", "before_relaxation": {"source": "a guess, made by putting other elements into another crystal's structure, and relaxing or resizing it with learned potentials", "space_group": "C2/m", "cell": {"a": 9.228, "b": 3.617, "c": 8.321, "beta": 110.09}, "sites": [["Ti", "4i", 0.1029, 0, 0.3803], ["Ti", "4i", 0.2438, 0, 0.8413], ["Cu", "2a", 0, 0, 0], ["Si", "4i", 0.3786, 0, 0.3878], ["Si", "4i", 0.4619, 0, 0.1491]]}}, "notes_on_the_results": {"notes": ["The relaxed crystal is itself among the listed phases, one built by analogy with a form of Hf₄CuSi₄.", "No lower state came from starting with parallel spins."]}, "run_times": {"relaxation_and_ground_state": ["The learned potential PET-MAD, first guess at the structure, which DFT may not use (9 atoms): 12 s on 4 vCPUs (AMD EPYC).", "r²SCAN single point, 4 runs (9 atoms): from 12 s (100 k-points, spin-polarised) to 18 s (240 k-points, spin-polarised, light settings) on 4 vCPUs (AMD EPYC), summing to 56 s.", "r²SCAN single point (9 atoms, 675 k-points): 8 s on 16 vCPUs (AMD EPYC).", "r²SCAN relaxation (9 atoms, 288 k-points, 4 steps): 10 s on 16 vCPUs (AMD EPYC).", "r²SCAN single point with band energies (9 atoms, 384 k-points, bands at 432 k-points): 11 s on 16 vCPUs (AMD EPYC).", "Together these used 12 vCPU-minutes."]}}